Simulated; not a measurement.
{"formula": "CaScMg2Pd4", "space_group": "R-3m", "property": "electric field gradients and quadrupole couplings", "method": {"name": "r²SCAN", "program": "our DFT code", "known_error": "In our tests on 74 crystals, 83 quadrupole couplings of various elements lay typically 10% from the measured ones, and within 25% four times in five, though small ones can be far off."}, "notes": ["The gradients are for atoms at rest. Vzz is the tensor's principal value of largest size. A coupling is the size of eQVzz/h, for the isotope's tabulated quadrupole moment Q (Stone, IAEA, INDC(NDS)-0833, 2021). A site's number counts its element's sites in the structure's order."], "caution": "Some of these results are doubtful; see the notes after them.", "values": {"sites": {"Ca": {"Vzz_1e21_V_per_m2": -0.79, "asymmetry": 0.0, "isotope": "43Ca", "quadrupole_coupling_size_MHz": 0.776, "highest_NQR_line_MHz": 0.166}, "Sc": {"Vzz_1e21_V_per_m2": -0.59, "asymmetry": 0.0, "Vzz_axis": "along c (towards a neighbouring Pd)", "isotope": "45Sc", "quadrupole_coupling_size_MHz": 3.15, "highest_NQR_line_MHz": 0.675}, "Mg": {"Vzz_1e21_V_per_m2": 0.34, "asymmetry": 0.0, "isotope": "25Mg", "quadrupole_coupling_size_MHz": 1.61, "highest_NQR_line_MHz": 0.484}, "Pd1": {"Vzz_1e21_V_per_m2": -0.81, "asymmetry": 0.0, "isotope": "105Pd", "quadrupole_coupling_size_MHz": 13.0, "highest_NQR_line_MHz": 3.89}, "Pd2": {"Vzz_1e21_V_per_m2": 1.64, "asymmetry": 0.0, "isotope": "105Pd", "quadrupole_coupling_size_MHz": 26.1, "highest_NQR_line_MHz": 7.84}}}, "structure": {"cell": {"a": 4.622, "c": 23.192}, "sites": [["Ca", "3a", 0, 0, 0], ["Sc", "3b", 0, 0, 0.5], ["Mg", "6c", 0, 0, 0.2479], ["Pd", "6c", 0, 0, 0.1289], ["Pd", "6c", 0, 0, 0.384]], "relaxed_in": "r²SCAN", "starting_structure": "a calculated one from the Alexandria database"}, "ground_state": {"method": "r²SCAN", "program": "our DFT code", "energy_above_hull_meV_per_atom": 40, "magnetic_order": "none"}, "notes_on_the_results": {"notes": ["At Sc, a coarser mesh of k-points changes the gradient by 5%.", "The gradient at Pd1 and Pd2 is what is left of large parts that cancel. In our repeats of gradients over 0.3 × 10²¹ V/m² that passed our other checks, our DFT code's and VASP's sizes differed by over a quarter at 3 of 36 sites of Pd and 12 of 55 of Pt.", "At Ca, Mg, Pd1 and Pd2, a coarser mesh of k-points may change the gradient by up to a quarter, or by 0.04 × 10²¹ V/m² where it is small."]}, "run_times": {"this_property": ["Our DFT code, r²SCAN single point with electric field gradients (8 atoms, 2,916 k-points): 10 s on 16 vCPUs (AMD EPYC).", "Our DFT code, r²SCAN single point with electric field gradients (8 atoms, 1,372 k-points): 18 s on 4 vCPUs (AMD EPYC).", "Together these used 3.9 vCPU-minutes."]}}